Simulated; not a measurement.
{"formula": "ZrFe4P2", "space_group": "P4_2/mnm", "property": "surface energy and work function", "of": {"face": "(0 0 1)", "termination": "ZrFe4P2, with ZrFe4P2 at 1.82 Å beneath it as cut"}, "method": {"name": "r²SCAN on a slab", "program": "dft", "known_error": "In our r²SCAN tests on four faces of Fe and Ni, work functions were 0.25 to 1.0 eV too low, and Fe's mean surface energy matched measurement; other magnets' are untested."}, "notes": ["The slab was started in the crystal's magnetic order, and no other was tried at the face.", "The surface stress is rough: in our test on one face of a metal, it went from 0.8 to 1.9 N/m with the mesh and the thickness.", "The moments are sizes, for each element's outermost atoms, however deep those lie. Each is within a sphere whose radius is about 0.4 of its atom's shortest bond, so a change in that bond at the face changes the value by that alone.", "The slab is bare and stoichiometric. A learned potential (PET-OMat) chose its cut and starting positions, from which r²SCAN relaxed it. A reconstruction may have been missed, and no other thickness was tried.", "The remaining notes are on the crystal's structure and ground state.", "r²SCAN can give a metal moments that are too large, or that the real one lacks, and can choose the wrong order."], "structure": {"cell": {"a": 7.029, "c": 3.637}, "sites": [["Zr", "2a", 0, 0, 0], ["Fe", "8i", 0.1598, 0.5898, 0], ["P", "4f", 0.289, 0.289, 0]], "relaxed_in": "r²SCAN", "starting_structure": "a calculated one from the Materials Project", "slab": {"atoms": 42, "thickness_A": 10.9, "surface_cell": {"a": 7.03, "b": 7.03, "gamma": 90.0}}}, "values": {"surface_energy_J_per_m2": 2.1, "work_function_eV": 4.22, "tensile_surface_stress_averaged_over_directions_N_per_m": 0.8, "outer_atoms_move_out_from_slab_middle_A": {"Zr": -0.25, "Fe": -0.06, "P": 0.13}, "moment_within_spheres_of_topmost_atoms_μB": {"Fe": 2.77}, "their_moment_within_spheres_in_the_crystal_μB": {"Fe": 2.47}}, "ground_state": {"method": "r²SCAN", "program": "dft", "energy_above_hull_meV_per_atom": 0, "magnetic_order": "ferromagnetic"}, "notes_on_the_results": {"notes": ["The cut breaks 16.2 Fe–Fe (2.57 Å), 16.2 Fe–P (2.32 Å), 16.2 Zr–Fe (3.07 Å), 8.1 Zr–P (2.78 Å) and 4.0 Zr–Zr (3.64 Å) bonds per nm², for the two new faces together."]}, "run_times": {"this_property": ["The learned potential PET-OMat, first guess at the structure, which DFT may not use (14 atoms): 12 s on 4 vCPUs (AMD EPYC).", "The learned potential PET-OMat, screening and relaxations of candidate slabs, 4 runs (at most 96 atoms): from 40 s (1 face) to 3.0 min (11 faces) on 16 vCPUs (AMD EPYC), summing to 6.2 min.", "r²SCAN relaxation in a fixed cell, 3 runs (spin-polarised, cell with vacuum): from 98 s (42 atoms, 36 k-points, 6 steps) to 2.9 min (42 atoms, 40 k-points, 6 steps) on 16 vCPUs (AMD EPYC), summing to 7.2 min.", "r²SCAN single point, 6 runs (spin-polarised): from 34 s (14 atoms, 1,152 k-points) to 2.5 min (42 atoms, 90 k-points, cell with vacuum) on 16 vCPUs (AMD EPYC), summing to 8.7 min.", "Together these used 5.9 vCPU-hours.", "These runs were for 3 cuts of its faces together."]}}